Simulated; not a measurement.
{"formula": "CrTe", "space_group": "P6_3/mmc", "property": "thermal expansion", "method": {"name": "the quasi-harmonic approximation to first order (Grüneisen's relation), by finite displacements in r²SCAN", "program": "The DFT code for the forces and stresses, with our own scripts for the phonons and their sums", "known_error": "In our test of r²SCAN on 24 metals, mostly elements, the mean coefficient near 300 K was typically 10% from the measured one, and nine in ten were within 27%, while along an axis r²SCAN and PBEsol differed by up to 7 × 10⁻⁶/K in seven metals, and by 17 in a layered one."}, "notes": ["The phonons are frozen waves at 4 special wavevectors, in supercells of up to 16 atoms, with the crystal pulled and pushed by up to 0.8%.", "The modes and the stiffness are kept as at 0 K, so above 300 K a real crystal's coefficient usually rises further than these do.", "The full quasi-harmonic approximation, which lets the crystal soften as it swells, is no surer than the first order. Here the full approximation takes each frequency as a straight line in the strain. In our test on seven cubic crystals, a fifth to a third of its rise over the first-order value came from that simplification.", "The listed modes are at the volume of 0 K, and their Grüneisen parameters are for pressure from all sides. A single mode's is less sure than a group's, above all at a low frequency.", "In a metal the axes are much less sure than their mean.", "Left out are defects, melting and other changes of phase, and any anharmonicity beyond the modes' shift with strain.", "The spins are held in their order of 0 K at every temperature, so the change of volume as that order is lost, as in Invar, is left out too, as is their heat capacity.", "Heat's excitation of an ion's low-lying d or f levels isn't calculated, so where such levels are unequally filled the axes can be far off.", "In our test of r²SCAN on magnetic metals, the mean coefficient was 1% too high for Fe, 18% too high for Co, 19% too low for Ni (against values from memory), and 2.4 times the measured one for Cr, which is near its Néel point.", "A mean coefficient is over the directions, and at one temperature unless a range is named. The bulk moduli are Reuss's bound. Those at 0 and 300 K are the static lattice's at those temperatures' volumes, so they have only the softening that comes from swelling. The modes are grouped by frequency, and their Grüneisen parameters are weighted by heat capacity. Those, the thermal pressures and any compliances are at the volume of 0 K with zero-point motion, and the mean coefficient is the thermal pressure over three times the modulus there.", "Wavevectors q are in the reciprocal axes of the conventional cell.", "The values leave out spin–orbit coupling.", "The remaining notes are on the crystal's structure and ground state.", "r²SCAN can give a metal moments that are too large, or that the real one lacks, and can choose the wrong order.", "r²SCAN's large moments on Cr made several metals' volumes over 5% too large in our tests.", "r²SCAN puts the magnetic metals Cr, Fe and Co too low in energy beside many of their compounds, so this crystal's energy above the hull may be too high."], "caution": "Some of these results are doubtful; see the notes after them.", "structure": {"cell": {"a": 4.127, "c": 6.44}, "sites": [["Cr", "2a", 0, 0, 0], ["Te", "2c", "1/3", "2/3", 0.25]], "relaxed_in": "r²SCAN", "starting_structure": "a calculated one from the Materials Project"}, "values": {"mean_linear_expansion_at_300_K_1e-6_per_K": 16.0, "expansion_by_axis_at_300_K_1e-6_per_K": {"a": 11.8, "b": 11.8, "c": 24}, "thermal_pressure_by_axis_at_300_K_MPa_per_K": {"a": 2.9, "b": 2.9, "c": 3.4}, "compliances_at_0_K_per_TPa": {"S11 + S12": 9.75, "S13": -4.69, "S33": 14.9}, "mean_linear_expansion_by_temperature_1e-6_per_K": {"100 K": 12.4, "200 K": 15.3, "300 K": 16.0, "400 K": 16.2, "500 K": 16.4, "700 K": 16.5, "1000 K": null, "1300 K": null}, "mean_linear_expansion_from_300_to_1000_K_1e-6_per_K": null, "fully_quasi_harmonic_expansion_at_300_K_1e-6_per_K": 17.6, "electrons_part_of_expansion_1e-6_per_K": 0.1, "mean_gruneisen_parameter_at_300_K": 1.79, "mean_frequency_by_third_of_the_modes_cm-1": {"lowest": 70, "middle": 121, "highest": 162}, "gruneisen_parameter_by_third_of_the_modes": {"lowest": 1.3, "middle": 1.9, "highest": 2.2}, "part_of_mean_expansion_by_third_of_the_modes_1e-6_per_K": {"lowest": 3.8, "middle": 5.7, "highest": 6.4}, "thermal_pressure_at_300_K_MPa_per_K": 3.1, "zero_point_swelling_percent_of_volume": 0.45, "volume_at_300_K_Å3_per_atom": 24.12, "density_at_300_K_g_per_cm3": 6.18, "static_bulk_modulus_GPa": 65, "bulk_modulus_at_0_K_GPa": 64, "bulk_modulus_at_300_K_GPa": 61, "heat_capacity_at_constant_pressure_at_300_K_J_per_K_mol_atoms": 25.1, "specific_heat_at_300_K_J_per_g_K": 0.28, "electrons_part_of_heat_capacity_J_per_K_mol_atoms": 0.3, "calculated_wavevectors": [{"at": "q = (0, 0, 1/4)", "percent_of_zone": 6.2, "modes_as_cm-1_and_gruneisen_parameter": [[25, 2.9], [25, 2.9], [48, 1.6], [82, 2.3], [82, 2.3], [103, 1.9], [138, 2.2], [138, 2.2], [159, 2.2], [162, 2.2], [162, 2.2], [194, 1.68]]}, {"at": "q = (1/4, 0, 1/4)", "percent_of_zone": 37.5, "modes_as_cm-1_and_gruneisen_parameter": [[46, 1.2], [48, 1.2], [76, 0.9], [89, 2.1], [91, 1.7], [109, 1.5], [138, 2.3], [142, 2.5], [149, 2.2], [157, 2.4], [165, 2.1], [184, 1.97]]}, {"at": "q = (1/2, 0, 1/4)", "percent_of_zone": 18.8, "modes_as_cm-1_and_gruneisen_parameter": [[68, 0.2], [69, 0.5], [73, 2.4], [88, 1.9], [97, 1.0], [111, 1.2], [139, 2.3], [143, 2.2], [150, 2.7], [154, 2.6], [157, 2.0], [185, 1.99]]}, {"at": "q = (1/4, 1/4, 1/4)", "percent_of_zone": 37.5, "modes_as_cm-1_and_gruneisen_parameter": [[64, 1.6], [70, 0.3], [84, 1.6], [88, 0.7], [100, 1.6], [107, 1.4], [139, 2.5], [144, 2.4], [147, 2.5], [156, 2.4], [159, 1.8], [179, 2.26]]}]}, "measured": ["Measured: bulk modulus 45.2 GPa.", "Measured: linear thermal expansion coefficient -9.6 10⁻⁶/K (280 to 340 K, variable-temperature X-ray diffraction).", "Measured: volume 21.31 Å³/atom (diffraction)."], "ground_state": {"method": "r²SCAN", "program": "dft", "energy_above_hull_meV_per_atom": 29, "magnetic_order": "ferromagnetic"}, "notes_on_the_results": {"notes": ["As a check, a set that samples the zone more coarsely (2 special wavevectors, in supercells of up to 16 atoms) gives a mean coefficient of 16.4 × 10⁻⁶/K and a mean Grüneisen parameter of 1.85, both at 300 K. Along an axis the two sets' coefficients differ by up to 1.4 × 10⁻⁶/K. Both sets were chosen by the learned potential PET-OMat, which gives 24.0 × 10⁻⁶/K for the mean coefficient at 300 K, on a structure that the potential relaxed and DFT didn't.", "By 1000 K its length along an axis has changed by over 1.7%, beyond which this first-order theory isn't trusted. At face value, and if the crystal stays solid, its mean coefficients in 10⁻⁶/K are 16.6 at 1000 K, 16.7 at 1300 K and an average of 16.4 from 300 to 1000 K, none of which is counted as a result.", "In the coarser set of wavevectors, the Grüneisen parameters of the groups of modes differ by up to 0.27, and their mean frequencies by up to 4%.", "No mode at these wavevectors has a negative Grüneisen parameter.", "In DFT the crystal has no imaginary mode at the wavevectors that were calculated for these numbers, near the volume that zero-point motion gives it. The electrons are smeared by 0.25 eV, which can hide an instability that comes from states near the Fermi level. The crystal is stable throughout the zone in the learned potential PET-OMat, on a structure that the potential relaxed and DFT didn't.", "A separate calculation of its harmonic spectrum, by frozen waves, found no imaginary mode at its own wavevectors.", "The remaining notes are on the crystal's structure and ground state.", "The crystal's relaxation began in space group Pnma with 8 atoms in the primitive cell, and ended within 0.03 Å of the higher symmetry of space group P6_3/mmc."]}, "run_times": {"this_property": ["The learned potential PET-OMat, relaxation, and quasi-harmonic phonons in supercells (4-atom unit cell): 1.7 min on 4 vCPUs (AMD EPYC).", "r²SCAN single point, 10 runs (4 atoms, 1,764 k-points, spin-polarised): 43 to 59 s each on 4 vCPUs (Intel Xeon), summing to 8.1 min.", "r²SCAN single point, 40 runs (16 atoms, spin-polarised): from 25 s (80 k-points) to 95 s (96 k-points) on 16 vCPUs, summing to 43 min.", "Together these used 12 vCPU-hours."]}}